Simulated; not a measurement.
{"formula": "Pd6Au5Al", "space_group": "Immm", "property": "electric field gradients and quadrupole couplings", "method": {"name": "r²SCAN", "program": "our DFT code", "known_error": "These runs use's own PAW data, which differ from the ground state's."}, "notes": ["The gradients are for atoms at rest. Vzz is the tensor's principal value of largest size. A coupling is the size of eQVzz/h, for the isotope's tabulated quadrupole moment Q (Stone, IAEA, INDC(NDS)-0833, 2021). A site's number counts its element's sites in the structure's order.", "Spin–orbit coupling is left out, which can move the gradients at and beside Au. In our tests it moved some heavy elements' by next to nothing, and Bi's in Bi₂Se₃ by over half."], "caution": "Some of these results are doubtful; see the notes after them.", "values": {"sites": {"Pd1": {"Vzz_1e21_V_per_m2": -4.1, "asymmetry": 0.24, "isotope": "105Pd", "quadrupole_coupling_size_MHz": 65.4, "highest_NQR_line_MHz": 19.4}, "Pd2": {"Vzz_1e21_V_per_m2": 3.49, "asymmetry": 0.09, "isotope": "105Pd", "quadrupole_coupling_size_MHz": 55.7, "highest_NQR_line_MHz": 16.7}, "Au1": {"Vzz_1e21_V_per_m2": -4.17, "asymmetry": 0.74, "Vzz_axis": "along c", "isotope": "197Au", "quadrupole_coupling_size_MHz": 55.2, "highest_NQR_line_MHz": 30.0}, "Au2": {"Vzz_1e21_V_per_m2": 2.75, "asymmetry": 0.18, "Vzz_axis": "along b", "isotope": "197Au", "quadrupole_coupling_size_MHz": 36.3, "highest_NQR_line_MHz": 18.3}, "Au3": {"Vzz_1e21_V_per_m2": -4.85, "asymmetry": 0.01, "Vzz_axis": "along a", "isotope": "197Au", "quadrupole_coupling_size_MHz": 64.1, "highest_NQR_line_MHz": 32.1}, "Al": {"Vzz_1e21_V_per_m2": 0.55, "asymmetry": 0.77, "isotope": "27Al", "quadrupole_coupling_size_MHz": 1.95, "highest_NQR_line_MHz": 0.535}}}, "structure": {"cell": {"a": 4.318, "b": 6.933, "c": 12.757}, "sites": [["Pd", "4g", 0, 0.2823, 0], ["Pd", "8l", 0, 0.2324, 0.3427], ["Au", "2b", 0, 0.5, 0.5], ["Au", "4i", 0, 0, 0.1598], ["Au", "4j", 0.5, 0, 0.3189], ["Al", "2c", 0.5, 0.5, 0]], "relaxed_in": "r²SCAN", "starting_structure": "a calculated one from the Alexandria database"}, "ground_state": {"method": "r²SCAN", "program": "our DFT code", "energy_above_hull_meV_per_atom": 0, "magnetic_order": "none"}, "notes_on_the_results": {"notes": ["By Löwdin's projections in our DFT code, Au1's d orbitals hold 9.74 electrons, and dxy + dx²−y² − (dxz + dyz)/2 − dz² is 0.00, with z along the axis of Vzz; Au2's d orbitals hold 9.75 electrons, and dxy + dx²−y² − (dxz + dyz)/2 − dz² is 0.00, with z along the axis of Vzz; Au3's d orbitals hold 9.73 electrons, and dxy + dx²−y² − (dxz + dyz)/2 − dz² is +0.02, with z along the axis of Vzz. These counts move charge from anions to cations, so they compare only between sites with like neighbours, and to about 0.03 electron. A positive imbalance makes Vzz more positive, but uneven p orbitals, which aren't counted, often outweigh it.", "The gradient at Pd1 and Pd2 is what is left of large parts that cancel. In our repeats of gradients over 0.3 × 10²¹ V/m² that passed our other checks, our DFT code's and VASP's sizes differed by over a quarter at 3 of 36 sites of Pd.", "The gradient at Au1, Au2 and Au3 is less sure than the known error says. Those of linear gold(I) were 11 to 38% too small, and those of square-planar gold(III) up to 1.9 mm/s off, most of all where the measured one is near zero.", "At Pd1, Pd2 and Al, a coarser mesh of k-points may change the gradient by up to a quarter, or by 0.04 × 10²¹ V/m² where it is small."]}, "run_times": {"this_property": ["Our DFT code, r²SCAN single point with electric field gradients (12 atoms, 1,080 k-points): 2.4 min on 4 vCPUs (Intel Xeon).", "Our DFT code, r²SCAN single point with electric field gradients on a coarser k-mesh as a check (12 atoms, 480 k-points): 60 s on 4 vCPUs (Intel Xeon).", "Our DFT code, r²SCAN single point (12 atoms, 480 k-points): 15 s on 16 vCPUs (AMD EPYC).", "Together these used 18 vCPU-minutes."]}}